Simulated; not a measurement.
{"material": "amorphous SiO₂/largely crystalline HfO₂ with an oxide layer of Ge, at 3.6×10¹⁴ cations/cm²", "family": "thinner and thicker dipole layers between amorphous silica and largely crystalline hafnia", "design": {"dopant": "Ge", "codopant": null, "share": 50, "cations": 4}, "added_cations_1e14_per_cm2": {"Ge": 3.63}, "method": "Learned potentials made this structure. NEP89 quenched the two films, and PET-MAD relaxed them, and then, with every mass set to 25 u, melted the middle of the stack at 5000 K, held it at 3200 K for 4.5 ps, cooled it to 1400 K in 9 ps and then to 100 K, and relaxed it. r²SCAN at 500 eV (PAW, Γ point, dipole correction) then relaxed it for up to 12 steps, towards 0.12 eV/Å. Atoms tagged 0 stayed where the potentials put them, and those tagged 2 moved as one body. The undoped stacks' and crystalline oxides' values were calculated beforehand in the DFT code, with the same PAW files. A threshold shift is the vacuum step of a blank, which is the same stack with a layer of HfO₂, less this stack's. The blank's layer has as many cations as this one. What HSE06 adds to the blank is taken from a blank with eight. No cell was tested for whether bonds still join the silica to the hafnia.", "check_against_measurements": "At this dose the method failed its check. With La, Al and Y, mean shifts from the blank were 0.165 V off, where predicting no shift gives 0.166, though the three came out in the measured order. From the stack with no layer, which wasn't the check's zero, they were 0.05 V off. The measured values were interpolated or scaled from other doses, and the other elements and quantities are unchecked at this one. No measured shift was compared for Ge.", "limits": "There is no silicon channel, gate metal or fixed charge, and the layer was put at the interface by hand. The potentials have no explicit long-range electrostatics. PET-MAD's energies favour large dipoles more than r²SCAN's do, so it probably exaggerates differences between layers. The slab's free faces can set its gap. The melt's height is fixed by an assumed volume for each oxide, which the added thickness mostly repeats.", "note": "This is one small glass. Its step scatters from glass to glass by 0.6 to 1.2 V, depending on the layer, so only the mean of many is a prediction. A state's shares are as the DFT code divides it among the atoms, and another division would give other shares.", "zero_of_the_shifts": "The blank only adds HfO₂ to HfO₂, which should shift nothing, yet its vacuum step lies 0.21 ± 0.05 V from that of the stack with no layer, for an unknown cause. So the zero of these shifts is unsure by about that much, and those from the blank were mostly more negative than the measured ones.", "threshold_shift_of_all_cells_V": {"mean": 0.013, "standard_error": 0.075, "cells": 125, "mean_from_the_stack_with_no_layer": 0.232}, "r2SCAN": {"vacuum_step_hafnia_less_silica_eV": -1.773, "slab_gap_eV": 4.009, "highest_filled_state_shares": {"Si": 0.01, "O": 0.95, "Hf": 0.04, "Ge": 0.01}, "lowest_empty_state_shares": {"Si": 0.0, "O": 0.45, "Hf": 0.44, "Ge": 0.11}, "threshold_shift_V": -0.635, "largest_force_left_eV_per_angstrom": 0.088, "dopants": {"Ge": {"effective_coordination_number": 4.24, "oxygen_bond_angstrom": 1.795, "share_of_its_oxygens_on_Si": 0.44, "share_of_its_oxygens_on_Hf": 0.56}}, "Si_O_Si_bridges": 39, "oxygens_on_one_Si": 17, "O_O_bonds": 0}, "structure_from_the_learned_potentials": {"cell_angstrom": [10.5, 10.5, 28.0], "elements": "Si O O O O O Si O O O O O Si Si O Si O O O Si O O O Si O Si Si Si O O Si Si O Si Si Si O O O Si Si O Si O O Si O O O O O Si O Si O O O O Si O Si O Si O O O O O O O O O O O O O O O Hf Hf O O O O O Hf Hf Hf Hf O O O O O O O Hf O Hf Hf O Hf O Hf Hf O O O O O Hf O O O O O O Hf O O O Hf O O Hf Hf O Hf O O Hf O Hf Hf O Hf O O O O O O Hf Hf O Ge O O O Ge Ge O O Ge O O", "tags": "110111110011111110000100100001110110001000001000001010101010001011100111111222121221212111212211212222212221112112122112121111122212212211122211111111111111", "positions_angstrom": [[9.682, 1.55, 11.927], [1.825, 7.037, 12.95], [5.498, 1.942, 7.876], [5.304, 8.782, 12.029], [6.01, 6.31, 11.137], [3.7, 7.497, 10.235], [2.461, 6.692, 9.54], [9.152, 0.388, 17.308], [8.62, 5.064, 6.776], [3.021, 6.167, 8.082], [1.838, 2.49, 14.88], [8.99, 0.038, 12.074], [5.188, 7.862, 10.752], [5.207, 4.938, 11.978], [9.189, 3.646, 17.066], [1.662, 8.66, 12.938], [8.034, 5.266, 15.254], [2.45, 4.68, 5.873], [6.457, 4.384, 8.105], [3.416, 8.642, 6.337], [3.221, 0.674, 7.516], [8.121, 5.837, 9.405], [1.993, 8.897, 7.133], [6.089, 3.212, 7.054], [3.816, 5.569, 12.428], [8.752, 9.887, 7.398], [2.376, 6.126, 6.567], [6.188, 8.374, 7.888], [5.011, 3.895, 6.05], [3.687, 1.636, 9.958], [2.201, 5.618, 12.274], [4.26, 2.216, 11.363], [9.232, 0.253, 6.098], [7.868, 6.29, 10.941], [2.336, 5.36, 17.923], [0.744, 7.982, 7.66], [3.233, 3.182, 7.868], [9.786, 8.64, 7.57], [1.145, 7.589, 9.188], [7.53, 5.58, 7.892], [8.826, 3.444, 6.677], [0.48, 1.343, 7.716], [0.002, 1.269, 6.156], [3.533, 9.895, 5.307], [1.959, 5.614, 10.647], [3.462, 3.5, 6.269], [7.404, 2.807, 6.206], [4.726, 8.61, 7.27], [8.807, 0.345, 8.717], [3.287, 2.171, 5.362], [0.91, 9.006, 14.421], [3.953, 1.818, 8.418], [0.59, 1.75, 12.727], [2.821, 0.724, 5.91], [3.034, 2.578, 12.329], [9.991, 2.781, 5.749], [5.03, 3.64, 11.012], [9.069, 2.975, 8.219], [9.922, 8.288, 14.878], [6.768, 6.92, 7.47], [9.789, 1.638, 8.776], [0.836, 6.633, 6.729], [1.727, 2.766, 13.278], [7.237, 9.408, 7.224], [5.204, 1.006, 11.88], [10.096, 1.823, 10.347], [2.636, 6.655, 17.069], [3.229, 7.18, 5.656], [1.272, 0.677, 5.395], [1.832, 3.934, 17.275], [5.965, 4.459, 13.278], [6.05, 8.424, 9.501], [2.93, 9.592, 12.703], [9.364, 7.776, 13.45], [1.529, 0.009, 16.833], [10.141, 5.386, 22.644], [2.084, 5.392, 22.683], [7.652, 3.644, 20.875], [2.345, 1.936, 16.701], [0.936, 0.136, 22.264], [8.744, 9.15, 15.486], [10.179, 3.635, 20.687], [2.085, 8.885, 22.684], [3.433, 8.333, 15.198], [4.886, 5.398, 22.625], [0.181, 0.042, 18.514], [3.517, 8.89, 21.149], [10.472, 3.663, 18.589], [4.974, 3.432, 18.541], [1.015, 1.902, 18.388], [4.887, 1.897, 22.627], [1.055, 8.623, 18.402], [10.178, 7.138, 20.687], [4.927, 7.142, 20.667], [4.306, 2.669, 16.636], [6.042, 6.055, 18.353], [8.769, 5.393, 21.171], [5.945, 8.195, 16.748], [8.769, 1.894, 21.171], [0.937, 7.138, 22.266], [7.654, 7.145, 20.876], [6.177, 0.146, 22.259], [4.886, 8.895, 22.623], [1.881, 8.46, 16.458], [0.938, 3.637, 22.266], [2.398, 0.138, 20.866], [4.926, 3.641, 20.671], [0.141, 7.438, 16.112], [3.583, 5.019, 18.932], [6.631, 0.415, 16.915], [6.179, 3.644, 22.258], [8.256, 5.316, 12.108], [9.036, 2.118, 19.128], [7.326, 5.395, 22.688], [3.747, 1.776, 18.976], [2.401, 3.641, 20.869], [10.142, 8.894, 22.643], [5.456, 1.46, 15.418], [5.752, 9.84, 14.405], [2.088, 1.887, 22.683], [7.128, 2.469, 15.092], [6.179, 7.145, 22.256], [6.522, 9.06, 19.004], [8.989, 5.344, 19.011], [7.782, 5.345, 17.186], [7.872, 9.21, 17.277], [8.37, 7.851, 10.992], [3.518, 1.89, 21.152], [7.329, 1.897, 22.693], [7.65, 0.147, 20.877], [7.878, 2.068, 17.489], [7.326, 8.897, 22.689], [3.517, 5.393, 21.151], [5.169, 0.178, 18.582], [2.398, 7.14, 20.864], [8.768, 8.896, 21.17], [9.141, 9.0, 19.03], [4.225, 10.5, 16.709], [0.963, 5.596, 18.797], [4.925, 0.144, 20.67], [10.146, 1.887, 22.64], [10.177, 0.134, 20.684], [10.094, 7.188, 18.575], [7.81, 4.008, 13.736], [4.07, 1.06, 14.144], [5.445, 7.628, 18.773], [4.02, 8.754, 18.927], [8.666, 2.605, 12.569], [8.428, 7.252, 17.411], [9.39, 8.835, 12.025], [4.582, 10.222, 12.958], [6.318, 1.84, 18.921], [1.431, 4.385, 13.0], [4.865, 9.071, 15.729], [0.616, 8.963, 11.723], [6.596, 3.748, 17.439]]}, "structure_after_r2SCAN": {"cell_angstrom": [10.5, 10.5, 28.0], "elements": "Si O O O O O Si O O O O O Si Si O Si O O O Si O O O Si O Si Si Si O O Si Si O Si Si Si O O O Si Si O Si O O Si O O O O O Si O Si O O O O Si O Si O Si O O O O O O O O O O O O O O O Hf Hf O O O O O Hf Hf Hf Hf O O O O O O O Hf O Hf Hf O Hf O Hf Hf O O O O O Hf O O O O O O Hf O O O Hf O O Hf Hf O Hf O O Hf O Hf Hf O Hf O O O O O O Hf Hf O Ge O O O Ge Ge O O Ge O O", "tags": "110111110011111110000100100001110110001000001000001010101010001011100111111222121221212111212211212222212221112112122112121111122212212211122211111111111111", "positions_angstrom": [[9.948, 1.565, 11.897], [2.2, 7.143, 12.847], [5.498, 1.942, 7.876], [5.447, 8.739, 12.034], [6.193, 6.337, 11.09], [3.794, 7.502, 10.213], [2.517, 6.722, 9.529], [9.72, 0.516, 17.023], [8.62, 5.064, 6.776], [3.021, 6.167, 8.082], [2.178, 2.55, 14.775], [9.299, 0.046, 12.119], [5.285, 7.852, 10.74], [5.456, 4.918, 11.908], [9.782, 3.801, 16.783], [1.974, 8.758, 12.731], [8.501, 5.446, 15.028], [2.45, 4.68, 5.873], [6.457, 4.384, 8.105], [3.416, 8.642, 6.337], [3.221, 0.674, 7.516], [8.219, 5.889, 9.338], [1.993, 8.897, 7.133], [6.089, 3.212, 7.054], [4.061, 5.536, 12.347], [8.752, 9.887, 7.398], [2.376, 6.126, 6.567], [6.188, 8.374, 7.888], [5.011, 3.895, 6.05], [3.772, 1.644, 9.967], [2.448, 5.665, 12.231], [4.495, 2.245, 11.286], [9.232, 0.253, 6.098], [8.03, 6.382, 10.857], [2.934, 5.496, 17.634], [0.744, 7.982, 7.66], [3.233, 3.182, 7.868], [9.786, 8.64, 7.57], [1.179, 7.59, 9.185], [7.53, 5.58, 7.892], [8.826, 3.444, 6.677], [0.48, 1.343, 7.716], [0.002, 1.269, 6.156], [3.533, 9.895, 5.307], [2.083, 5.626, 10.639], [3.462, 3.5, 6.269], [7.404, 2.807, 6.206], [4.726, 8.61, 7.27], [8.807, 0.345, 8.717], [3.287, 2.171, 5.362], [1.276, 9.09, 14.233], [3.953, 1.818, 8.418], [0.882, 1.818, 12.632], [2.821, 0.724, 5.91], [3.332, 2.682, 12.293], [9.991, 2.781, 5.749], [5.297, 3.643, 10.912], [9.069, 2.975, 8.219], [10.345, 8.294, 14.699], [6.768, 6.92, 7.47], [9.789, 1.638, 8.776], [0.836, 6.633, 6.729], [2.0, 2.841, 13.2], [7.237, 9.408, 7.224], [5.468, 1.038, 11.755], [10.238, 1.801, 10.302], [3.21, 6.772, 16.734], [3.229, 7.18, 5.656], [1.272, 0.677, 5.395], [2.47, 4.041, 17.042], [6.261, 4.452, 13.194], [6.119, 8.454, 9.498], [3.156, 9.792, 12.47], [9.783, 7.712, 13.3], [2.082, 0.102, 16.569], [10.771, 5.54, 22.369], [2.714, 5.546, 22.408], [8.282, 3.797, 20.6], [2.949, 1.99, 16.478], [1.566, 0.29, 21.988], [9.185, 9.216, 15.24], [10.808, 3.789, 20.411], [2.715, 9.039, 22.408], [3.924, 8.561, 14.901], [5.516, 5.552, 22.35], [0.752, 0.178, 18.232], [4.146, 9.044, 20.873], [11.077, 3.792, 18.294], [5.553, 3.584, 18.26], [1.619, 2.015, 18.12], [5.517, 2.051, 22.351], [1.629, 8.735, 18.12], [10.808, 7.291, 20.412], [5.557, 7.296, 20.391], [4.913, 2.79, 16.376], [6.619, 6.198, 18.109], [9.399, 5.547, 20.896], [6.451, 8.314, 16.537], [9.399, 2.047, 20.895], [1.566, 7.292, 21.99], [8.284, 7.299, 20.6], [6.807, 0.3, 21.983], [5.516, 9.049, 22.347], [2.376, 8.556, 16.176], [1.568, 3.791, 21.99], [3.028, 0.292, 20.59], [5.556, 3.795, 20.395], [0.614, 7.485, 15.93], [4.185, 5.195, 18.652], [7.182, 0.534, 16.656], [6.809, 3.798, 21.983], [8.501, 5.4, 11.982], [9.651, 2.26, 18.834], [7.956, 5.549, 22.413], [4.341, 1.92, 18.711], [3.031, 3.795, 20.593], [10.771, 9.048, 22.367], [5.984, 1.539, 15.173], [6.213, 9.989, 14.193], [2.718, 2.041, 22.408], [7.669, 2.59, 14.993], [6.809, 7.299, 21.98], [7.109, 9.201, 18.768], [9.601, 5.472, 18.742], [8.345, 5.498, 16.966], [8.432, 9.362, 17.063], [8.551, 7.93, 10.935], [4.148, 2.044, 20.876], [7.959, 2.051, 22.418], [8.28, 0.301, 20.601], [8.449, 2.218, 17.182], [7.956, 9.05, 22.414], [4.147, 5.546, 20.875], [5.764, 0.334, 18.339], [3.028, 7.294, 20.588], [9.398, 9.05, 20.894], [9.744, 9.158, 18.768], [4.767, 10.645, 16.51], [1.555, 5.742, 18.491], [5.555, 0.297, 20.394], [10.776, 2.041, 22.364], [10.807, 0.288, 20.409], [10.668, 7.316, 18.306], [8.167, 4.138, 13.588], [4.416, 1.122, 14.069], [6.02, 7.781, 18.496], [4.593, 8.899, 18.67], [8.947, 2.648, 12.502], [8.947, 7.406, 17.224], [9.672, 8.846, 11.934], [4.836, 10.281, 12.861], [6.914, 1.985, 18.641], [1.668, 4.462, 12.989], [5.371, 9.196, 15.531], [0.879, 8.982, 11.545], [7.193, 3.911, 17.234]]}, "run_times": ["melt and quench of 2 cells with the learned potential PET-MAD, 64 runs (156 atoms): 2,518 to 5,607 s each on 4 vCPUs (AMD EPYC, Intel Xeon).", "r²SCAN relaxation, 128 runs (156 atoms): 89 to 1,239 s each on 16 vCPUs (AMD EPYC, Intel Xeon).", "HSE06 single point, 3 runs (156 atoms): 444 to 1,556 s each on 16 vCPUs (AMD EPYC, Intel Xeon)."]}